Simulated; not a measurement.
{"formula": "Ba3ZnFe2O9", "space_group": "P-3m1", "property": "relaxed structure and formation energy", "method": {"name": "r²SCAN+U (U = 2.5 eV on Fe)", "program": "dft", "known_error": "On oxides and halides with a U in our tests, it missed measured formation enthalpies by 0.03 eV per atom and volumes by 1% on average. Its competing phases and elements may have used any of our builds. Put on one zero, their energies agreed within 0.13 meV per atom in nine of ten, but about one magnetic run in fifty ended in another state."}, "notes": ["A learned potential took the relaxation's first steps, and DFT finished it. No distortion of lower symmetry was looked for, except any that an order of spins or orbitals brings, so the crystal may be unstable against one.", "The hull is built from a list of measured and predicted phases of these elements, in the same method. Most of those were relaxed by a learned potential and then loosely by DFT, which in a few left the potential's cell as it was.", "The energies of the metals with a U, and of O₂, F₂ and Cl₂, each have a shift that is fitted to measured formation enthalpies.", "The states at the Fermi level are averaged over about 0.1 eV.", "A label such as Ba1 counts that element's sites, in the structure's order.", "The formation energy is relative to bcc Ba, hcp Zn, Fe's fitted energy and O₂'s fitted energy.", "Our list of phases has no other structure of this formula, so none was compared.", "r²SCAN+U can choose the wrong magnetic order, or give one to a crystal that really has none."], "caution": "Some of these results are doubtful; see the notes after them.", "values": {"formation_energy_eV_per_atom": -2.053, "energy_above_hull_meV_per_atom": 84, "band_gap_eV": 0.0, "states_at_fermi_level_per_eV_per_atom": 0.35, "unenhanced_sommerfeld_coefficient_mJ_per_K2_per_mol_of_atoms": 0.83, "density_g_per_cm3": 6.47, "volume_Å3_per_atom": 12.55, "magnetic_order": "ferromagnetic", "kind_of_order_is_decided_in_this_method": true, "net_moment_μB_per_formula_unit": 6.64, "dimensions_of_bonding": 3, "is_polar": false, "nearest_neighbours_Å": {"Fe–O": 1.87, "Zn–O": 2.09, "Ba–O": 2.79}, "neighbours": {"Ba1": "12 O (6 at 2.79 and 6 at 2.81 Å) [BaO₁₂ cuboctahedron]", "Ba2": "12 O (9 at 2.81 and 3 at 2.84 Å) [BaO₁₂ cuboctahedron]", "Zn": "6 O at 2.09 Å [ZnO₆ octahedron]", "Fe": "6 O (3 at 1.87 and 3 at 2.00 Å) [FeO₆ octahedron]", "O1": "2 Fe at 2.00 Å (180° apart) and 4 Ba at 2.81 Å", "O2": "1 Fe at 1.87 Å, 1 Zn at 2.09 Å (Fe–O–Zn 178°) and 4 Ba (1 at 2.79, 2 at 2.81 and 1 at 2.84 Å)"}, "shortest_distances_of_other_pairs_Å": {"Ba–Fe": 3.42, "Ba–Zn": 3.44, "Zn–Fe": 3.96, "Ba–Ba": 3.97}, "lowest_mixture_of_other_formulas": [{"formula": "BaFeO3", "space_group": "R3m", "share_of_atoms": 0.667, "formation_energy_eV_per_atom": -2.208}, {"formula": "BaO2", "space_group": "I4/mmm", "share_of_atoms": 0.2, "formation_energy_eV_per_atom": -2.186, "structure_is_from": "the Materials Project"}, {"formula": "ZnO", "space_group": "P6_3mc", "share_of_atoms": 0.133, "formation_energy_eV_per_atom": -1.71, "structure_is_from": "the Materials Project"}], "energy_above_that_mixture_meV_per_atom": 84}, "structure": {"cell": {"a": 5.614, "c": 6.894}, "sites": [["Ba", "1a", 0, 0, 0], ["Ba", "2d", "1/3", "2/3", 0.3326], ["Zn", "1b", 0, 0, 0.5], ["Fe", "2d", "1/3", "2/3", 0.8293], ["O", "3e", 0.5, 0, 0], ["O", "6i", 0.1743, 0.8257, 0.6777]], "relaxed_in": "r²SCAN+U (U = 2.5 eV on Fe)", "before_relaxation": {"source": "a calculated one from the Alexandria database", "space_group": "P-3m1", "cell": {"a": 5.731, "c": 7.03}, "sites": [["Ba", "1a", 0, 0, 0], ["Ba", "2d", "1/3", "2/3", 0.335], ["Zn", "1b", 0, 0, 0.5], ["Fe", "2d", "1/3", "2/3", 0.8336], ["O", "3e", 0.5, 0, 0], ["O", "6i", 0.1722, 0.8278, 0.6751]]}}, "notes_on_the_results": {"notes": ["Through its 12 O, Ba1 shares faces with 6 Ba, 2 Zn and 6 Fe, and corners with 12 Ba. Through its 12 O, Ba2 shares faces with 6 Ba, 3 Zn and 5 Fe, and corners with 12 Ba. Through its 6 O, Zn shares faces with 8 Ba, and corners with 6 Fe. Through its 6 O, Fe shares faces with 8 Ba, and corners with 3 Zn and 3 Fe (Fe–O–Fe 180°).", "Occupations of the d shells' natural orbitals, out of 1 for each spin, with U = 2.5 eV on Fe: Fe, majority 1.00 × 3, 0.81 × 2 and minority 0.34 × 2, 0.19 × 3.", "The electrons with a U may settle in several states, and this is the lowest that a search found in this cell.", "The crystal comes out as a metal with its U, which suits insulators: a U favours moments, and an order of charges or orbitals that would open a gap can be missed."]}, "run_times": {"relaxation_and_ground_state": ["The learned potential PET-OMat, first guess at the structure, which DFT may not use (15 atoms): 8 s on 4 vCPUs (Intel Xeon).", "r²SCAN+U single point, 17 runs (15 atoms): from 6 s (36 k-points, spin-polarised, light settings) to 40 s (4×4×4 k-mesh, spin-polarised) on 4 vCPUs (AMD EPYC), summing to 6.2 min.", "r²SCAN+U single point, 14 runs (spin-polarised): from 8 s (15 atoms, 5×5×5 k-mesh, light settings) to 66 s (60 atoms, 96 k-points, light settings) on 16 vCPUs (AMD EPYC), summing to 4.7 min.", "r²SCAN+U search for the lowest filling of the orbitals, 2 runs (15 atoms, 18 k-points, spin-polarised, light settings): 11 to 81 s each on 4 vCPUs (AMD EPYC).", "r²SCAN+U relaxation, 2 runs (spin-polarised): 26 s (15 atoms, 243 k-points, 8 steps) and 30 s (30 atoms, 144 k-points, 5 steps) on 16 vCPUs (AMD EPYC).", "r²SCAN+U single point with band energies, 2 runs (15 atoms, 525 k-points, spin-polarised): 19 s (bands at 11 k-points) and 37 s (bands at 131 k-points) on 16 vCPUs (AMD EPYC).", "Together these used 2.3 vCPU-hours."]}}